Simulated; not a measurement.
{"formula": "Ca8Bi5Sb", "space_group": "I-4", "property": "electric field gradients and quadrupole couplings", "method": {"name": "r²SCAN+rVV10", "program": "dft", "known_error": "In our tests on 74 crystals, 83 quadrupole couplings of various elements lay typically 10% from the measured ones, and within 25% four times in five, though small ones can be far off."}, "notes": ["The gradients are for atoms at rest. Vzz is the tensor's principal value of largest size. A coupling is the size of eQVzz/h, for the isotope's tabulated quadrupole moment Q (Stone, IAEA, INDC(NDS)-0833, 2021, and for Bi arXiv:2503.19488). A site's number counts its element's sites in the structure's order. The gradients are calculated with harder PAW data than usual, which can change the gradients at elements other than Bi by about a tenth.", "Spin–orbit coupling is left out, which can move the gradients at and beside Bi and Sb. In our tests it moved some heavy elements' by next to nothing, and Bi's in Bi₂Se₃ by over half."], "caution": "Some of these results are doubtful; see the notes after them.", "structure": {"cell": {"a": 9.559, "c": 9.58}, "sites": [["Ca", "8g", 0.0733, 0.18, 0.302], ["Ca", "8g", 0.074, 0.3265, 0.9534], ["Bi", "2a", 0, 0, 0], ["Bi", "8g", 0.1238, 0.2509, 0.6277], ["Sb", "2c", 0, 0.5, 0.25]], "relaxed_in": "r²SCAN+rVV10", "starting_structure": "a calculated one from the Alexandria database"}, "values": {"sites": {"Ca1": {"Vzz_1e21_V_per_m2": -0.53, "asymmetry": 0.66, "isotope": "43Ca", "quadrupole_coupling_size_MHz": 0.527, "highest_NQR_line_MHz": 0.108}, "Ca2": {"Vzz_1e21_V_per_m2": -0.55, "asymmetry": 0.16, "isotope": "43Ca", "quadrupole_coupling_size_MHz": 0.546, "highest_NQR_line_MHz": 0.117}, "Bi1": {"Vzz_1e21_V_per_m2": 13.8, "asymmetry": 0.0, "Vzz_axis": "along c", "isotope": "209Bi", "quadrupole_coupling_size_MHz": 141, "highest_NQR_line_MHz": 23.4}, "Bi2": {"Vzz_1e21_V_per_m2": 14.0, "asymmetry": 0.63, "Vzz_axis": "at 70° to its shortest bond (to Ca)", "isotope": "209Bi", "quadrupole_coupling_size_MHz": 142, "highest_NQR_line_MHz": 23.0}, "Sb": {"Vzz_1e21_V_per_m2": 5.0, "asymmetry": 0.0, "isotope": "121Sb", "quadrupole_coupling_size_MHz": 65.7, "highest_NQR_line_MHz": 19.7}}}, "ground_state": {"method": "r²SCAN+rVV10", "program": "dft", "energy_above_hull_meV_per_atom": 5, "magnetic_order": "none"}, "notes_on_the_results": {"notes": ["By Löwdin's projections, Bi1's p orbital along the axis of Vzz holds 1.34 electrons, and the two across it 1.37 each on average; Bi2's p orbital along the axis of Vzz holds 1.34 electrons, and the two across it 1.38 each on average. These counts move charge from anions to cations, so they compare only between sites with like neighbours, and to about 0.03 electron. In our tests an imbalance of under 0.2 electron followed the gradient poorly.", "At Ca1, Ca2 and Sb, a coarser mesh of k-points may change the gradient by up to a quarter, or by 0.04 × 10²¹ V/m² where it is small.", "The remaining notes are on the crystal's structure and ground state.", "The ground state's Fermi level lies about 0.7 eV below a gap of about 1.3 eV, with 2 holes between them for every 14 atoms.", "Spin–orbit coupling takes the ground state's density of states at the Fermi level from 0.68 to 0.39 per eV per atom. So large a change may come from a sharp peak, and is then unreliable."]}, "run_times": {"this_property": ["r²SCAN+rVV10 single point with electric field gradients, 2 runs (14 atoms, 800 eV cutoff): 60 s (6×6×6 k-mesh) and 90 s (500 k-points) on 16 vCPUs (AMD EPYC).", "r²SCAN+rVV10 single point (14 atoms, 6×6×6 k-mesh): 30 s on 16 vCPUs (AMD EPYC).", "Together these used 48 vCPU-minutes."]}}